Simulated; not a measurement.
{"formula": "KCuTiS3", "space_group": "P2_1/m", "property": "orbital make-up of the electronic states", "method": {"name": "r²SCAN, with Löwdin's projections of the states", "program": "our DFT code", "known_error": "In our tests on 61 crystals, our DFT code and VASP agreed within 0.05 eV on a centre and 1 point on a share nine times in ten, but another choice of orbitals often changes a share by 10 to 60% of itself, and typically moves a centre by 0.1 eV, or by 0.3 for an early metal's d and 0.7 for a metal's p."}, "notes": ["Our DFT code projects the states on free atoms' orbitals, made orthogonal by Löwdin's method, and our own script averages over energy, so counts and shares are approximate.", "A shell's centre is the mean energy of the middle 80% of its filled states, over all its element's atoms, and its marks are the means around their 10% and 90% points. Its count includes its share of the bonds, so a formally empty shell has one too.", "Energies are from the valence-band top, and states are counted down to −12 eV, or −17 for K 3p, Ti 3d and S 3p. A shell may have gaps between its marks, so its centre is a mean and needn't be a level. Weight in a distant band can pull a mark far out, and the centre too.", "The shares of the highest filled and the lowest empty state are means over any states that are degenerate with them. Those within 0.3 eV can differ, since a flatter band nearby can outweigh that state.", "The rest of the states lies in shells that aren't named, such as most elements' outer s, or in no orbital, as between the atoms. Most metals' empty p shells aren't projected on, so their neighbours' counts and shares take in part of that weight.", "The remaining notes are on the crystal's structure and ground state.", "r²SCAN puts Cu's and Ag's filled d levels too high, so such a compound's gap is typically 0.6 to 1.1 eV too narrow, and can close."], "values": {"filled_shells": {"K 3p": {"electrons_per_atom": 6.0, "centre_eV": -14.19, "lower_mark_eV": -14.5, "upper_mark_eV": -13.7}, "Cu 3d": {"electrons_per_atom": 9.6, "centre_eV": -2.71, "lower_mark_eV": -4.4, "upper_mark_eV": -1.1}, "Ti 3d": {"electrons_per_atom": 2.6, "centre_eV": -3.31, "lower_mark_eV": null, "upper_mark_eV": -1.2}, "S 3p": {"electrons_per_atom": 4.8, "centre_eV": -3.36, "lower_mark_eV": -5.2, "upper_mark_eV": -1.2}}, "shares_within_0.3_eV_of_the_valence_band_top_percent": {"S 3p": 45, "Cu 3d": 35, "Ti 3d": 19, "the rest": 2}, "shares_within_0.3_eV_of_the_conduction_band_bottom_percent": {"Ti 3d": 81, "S 3p": 11, "Cu 3d": 2, "the rest": 7}, "shares_of_the_highest_filled_state_percent": {"S 3p": 48, "Cu 3d": 31, "Ti 3d": 20, "the rest": 1}, "shares_of_the_lowest_empty_state_percent": {"Ti 3d": 82, "S 3p": 8, "Cu 3d": 1, "the rest": 9}}, "structure": {"cell": {"a": 8.223, "b": 3.621, "c": 9.027, "beta": 112.39}, "sites": [["K", "2e", 0.2298, 0.25, 0.2571], ["Cu", "2e", 0.0823, 0.25, 0.6044], ["Ti", "2e", 0.686, 0.25, 0.1618], ["S", "2e", 0.1231, 0.25, 0.8649], ["S", "2e", 0.5291, 0.25, 0.8608], ["S", "2e", 0.7714, 0.25, 0.4451]], "relaxed_in": "r²SCAN", "starting_structure": "a calculated one from the Alexandria database"}, "ground_state": {"method": "r²SCAN", "program": "our DFT code", "energy_above_hull_meV_per_atom": 0, "magnetic_order": "none"}, "notes_on_the_results": {"notes": ["Part of Ti 3d lies far down, among the s bands, which pull its lower mark down to −7.9 eV, so that isn't given as a value.", "The highest energy at which K 3p holds most of the states is −13.88 eV, with no empty range between that and the next filled states."]}, "run_times": {"this_property": ["Our DFT code, r²SCAN single point with density of states (12 atoms, 128 k-points, 840-point k-mesh for the density of states): 48 s on 16 vCPUs (Intel Xeon)."]}}